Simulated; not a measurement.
{"formula": "BaIrF6", "space_group": "R-3", "property": "infrared spectrum", "method": {"name": "r²SCAN, from the harmonic vibrations at Γ and the Born charges, with those charges from Berry phases, and with the electronic permittivity in HSE06", "program": "dft", "known_error": "In our tests of r²SCAN on 200 measured infrared and Raman lines of 41 crystals, half of the frequencies were within 1.6% and nine in ten within 7%, soft ones worst, but no intensity was compared with a measurement; none of those tests was on a magnet."}, "notes": ["In our tests HSE06's electronic permittivity was 5% below the measured one in MnO, and 7 to 25% below PBEsol+U's in four oxides.", "By symmetry, the optical modes are 3Ag + 3Eg, seen in Raman spectra alone; and 4Au + 4Eu, seen in infrared spectra alone.", "The magnetic order has less symmetry than the atoms, and the modes are averaged over its domains, so any splitting that it causes is left out.", "The lines are at their harmonic, transverse frequencies. Stability away from Γ wasn't calculated. Intensities are areas, averaged over directions and for a mole of the formula as it's written. A relative one has the largest as 100, and is null where symmetry forbids the line. Brackets give the direction of the field that is absorbed. Only the main shares of the kinetic energy are given. A line with no motion named may still stretch bonds.", "The values leave out spin–orbit coupling.", "The remaining notes are on the crystal's structure and ground state.", "With spin–orbit coupling a gap in r²SCAN is usually too narrow, so it needn't be nearer the real one than the gap without.", "The magnetic orders were compared without spin–orbit coupling, which is strong on Ir, and can change which is lowest.", "r²SCAN can choose the wrong magnetic order, or give one to a crystal that really has none."], "caution": "The crystal's structure or ground state is in some doubt; see the notes after the results.", "structure": {"cell": {"a": 7.387, "c": 7.267}, "sites": [["Ba", "3a", 0, 0, 0], ["Ir", "3b", 0, 0, 0.5], ["F", "18f", 0.068, 0.2318, 0.6664]], "relaxed_in": "r²SCAN", "starting_structure": "a measured one from the Crystallography Open Database"}, "values": {"infrared_active_lines": 8, "strongest_line_cm-1": 541, "its_intensity_km_per_mol": 887, "total_intensity_km_per_mol": 1772, "highest_polar_longitudinal_frequency_cm-1": 615, "lines": [{"frequency_cm-1": 90, "symmetry": "Ag", "relative_intensity": null, "raman_active": true, "kinetic_energy": "F 100%", "motion": "turns IrF₆ groups"}, {"frequency_cm-1": 91, "symmetry": "Eu (⊥ c)", "relative_intensity": 17, "raman_active": false, "kinetic_energy": "Ba 68%, Ir 21%"}, {"frequency_cm-1": 112, "symmetry": "Au (∥ c)", "relative_intensity": 12, "raman_active": false, "kinetic_energy": "Ba 69%, Ir 19%"}, {"frequency_cm-1": 149, "symmetry": "Eg", "relative_intensity": null, "raman_active": true, "kinetic_energy": "F 100%", "motion": "turns IrF₆ groups"}, {"frequency_cm-1": 219, "symmetry": "Ag", "relative_intensity": null, "raman_active": true, "kinetic_energy": "F 100%", "motion": "bends IrF₆ groups"}, {"frequency_cm-1": 231, "symmetry": "Eg", "relative_intensity": null, "raman_active": true, "kinetic_energy": "F 100%", "motion": "bends IrF₆ groups"}, {"frequency_cm-1": 233, "symmetry": "Au (∥ c)", "relative_intensity": 0, "raman_active": false, "kinetic_energy": "F 100%", "motion": "bends IrF₆ groups"}, {"frequency_cm-1": 234, "symmetry": "Eu (⊥ c)", "relative_intensity": 5, "raman_active": false, "kinetic_energy": "F 86%", "motion": "bends IrF₆ groups"}, {"frequency_cm-1": 265, "symmetry": "Eu (⊥ c)", "relative_intensity": 3, "raman_active": false, "kinetic_energy": "F 96%", "motion": "bends IrF₆ groups"}, {"frequency_cm-1": 293, "symmetry": "Au (∥ c)", "relative_intensity": 8, "raman_active": false, "kinetic_energy": "F 83%, Ir 17%", "motion": "bends IrF₆ groups"}, {"frequency_cm-1": 534, "symmetry": "Eg", "relative_intensity": null, "raman_active": true, "kinetic_energy": "F 100%", "motion": "stretches Ir–F antisymmetrically"}, {"frequency_cm-1": 541, "symmetry": "Au (∥ c)", "relative_intensity": 55, "raman_active": false, "kinetic_energy": "F 79%, Ir 20%", "motion": "stretches Ir–F antisymmetrically"}, {"frequency_cm-1": 541, "symmetry": "Eu (⊥ c)", "relative_intensity": 100, "raman_active": false, "kinetic_energy": "F 82%, Ir 18%", "motion": "stretches Ir–F antisymmetrically"}, {"frequency_cm-1": 612, "symmetry": "Ag", "relative_intensity": null, "raman_active": true, "kinetic_energy": "F 100%", "motion": "stretches Ir–F symmetrically"}]}, "ground_state": {"method": "r²SCAN", "program": "dft", "energy_above_hull_meV_per_atom": 0, "magnetic_order": "ferromagnetic", "kind_of_order_is_decided_in_this_method": false}, "notes_on_the_results": {"notes": ["The Born charges, as means over directions and each element's atoms, are 2.88 for Ba, 3.47 for Ir and −1.06 for F.", "The remaining notes are on the crystal's structure and ground state.", "Learned potentials relaxed some other structures of this formula and put them higher, and DFT didn't calculate them, so one may still be lower.", "The magnetic order is undecided, since the lowest states are too close to rank with confidence.", "A distortion to a lower symmetry strains the crystal by up to 2.4% and shifts atoms by up to 0.02 Å, which is averaged out in the structure that is given.", "Without a U, the gap in r²SCAN of a compound with moments on an open d shell can be several times too narrow."]}, "run_times": {"this_property": ["r²SCAN finite-difference Γ-point phonons with their ground state (8 atoms, 360 k-points, spin-polarised): 9.8 min on 16 vCPUs (AMD EPYC).", "r²SCAN single point with Berry-phase polarisation, 25 runs (8 atoms, 8×8×8 k-mesh, spin-polarised): 30 to 94 s each on 16 vCPUs (AMD EPYC), summing to 27 min.", "HSE06 single point (8 atoms, 75 k-points, spin-polarised): 24 s on 16 vCPUs (AMD EPYC).", "HSE06 DFPT permittivity and Born charges with their ground state (8 atoms, 75 k-points, spin-polarised): 9.2 min on 16 vCPUs (AMD EPYC).", "Together these used 12 vCPU-hours."]}}